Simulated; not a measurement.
{"formula": "SiO2", "space_group": "I-42d", "property": "second-order optical susceptibility", "method": {"name": "r²SCAN perturbation theory to third order, for the electrons at low frequency with the ions held", "program": "The DFT code, with our own scripts for the figures over directions", "known_error": "In our tests on 17 crystals with gaps over 1.5 eV in r²SCAN, a main entry was typically 15% from the one measured with infrared light and at worst 3 times it, in NaNO₂, and small entries were far rougher."}, "notes": ["The response has local fields but no excitons, and keeps r²SCAN's own gap, which is about 6.6 eV on its k-mesh, though a mesh can miss the band edges.", "d is half of χ⁽²⁾, in Voigt's notation with x, y and z along a, b and c. Symmetry, and Kleinman's at low frequency, gives the entries that aren't listed, and all change sign in the inverted crystal.", "A powder's d is Kurtz and Perry's root mean square over orientations, which ignores phase matching. The largest d is a size, without its sign.", "The remaining notes are on the crystal's structure and ground state.", "A real form can lie above another if it is made at high pressure or temperature. DFT can also misrank two forms, as r²SCAN puts rutile above anatase, and hcp Co above bcc.", "The gap in r²SCAN is typically 20 to 30% too narrow, by our tests."], "caution": "The crystal's structure or ground state is in some doubt; see the notes after the results.", "structure": {"cell": {"a": 4.949, "c": 7.313}, "sites": [["Si", "4a", 0, 0, 0], ["O", "8d", 0.0977, 0.25, 0.125]], "relaxed_in": "r²SCAN", "starting_structure": "a calculated one from the Materials Project"}, "values": {"powder_d_pm_per_V": 0.35, "largest_d_with_pump_and_harmonic_polarised_alike_pm_per_V": 0.48, "light_polarised_for_that_d": "at θ = 55° from z and φ = 45° from x", "d_pm_per_V": {"d14": 0.42}, "refractive_indices_for_light_polarised": {"across c": 1.465, "along c": 1.468}, "miller_ratio_pm_per_V": 0.232}, "measured": ["Measured on SiO2 (P3221): refractive index 1.544 (at 589 nm, in the basal plane, mineralogical reference value).", "Measured on SiO2 (α): refractive index 1.557 (at 508 nm, along c).", "Measured on SiO2 (quartz, P3121): refractive index 1.544 (at 589 nm, in the basal plane, rose quartz).", "Measured on SiO2 (P3121): refractive index 1.553 (powder, at 589 nm, along c, grain immersion in white light).", "Measured on SiO2 (quartz, P3121): refractive index 1.544 (at 589 nm, in the basal plane, synthetic).", "Measured on SiO2 (quartz, P3121): refractive index 1.5533 (single crystal, at 589.3 nm, along c, 298 K, relative to air)."], "ground_state": {"method": "r²SCAN", "program": "dft", "energy_above_hull_meV_per_atom": 6, "magnetic_order": "none"}, "notes_on_the_results": {"notes": ["Miller's ratio is the powder's d over the cube of the mean linear susceptibility. The run bounds its own numerical error at 0.01 pm/V in an entry of d.", "The remaining notes are on the crystal's structure and ground state.", "The crystal lies 6 meV per atom above another structure of this formula, a measured one (COD 9005017) in space group P3_221."]}, "run_times": {"this_property": ["r²SCAN DFPT Raman tensors and χ⁽²⁾ with their ground state (6 atoms, 4×4×4 k-mesh): 77 s on 16 vCPUs (AMD EPYC)."]}}